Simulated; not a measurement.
{"film": "RuAl", "face": "RuAl(100)", "precursor": "Ru(Me-amd)2(CO)2", "co_reactants": ["AlCl3", "H2"], "abbreviations": {"HMe-amd": "N,N'-dimethylacetamidine, C4H10N2", "Me-amd": "N,N'-dimethylacetamidinate, C4H9N2"}, "about": "A calculated cycle of thermal atomic layer deposition (ALD), in growth on one face of the film itself, so it says nothing of nucleation on another material. Its values are calculated, and use a measurement only where they say so. The precursor and the process may never have been tried, and volatility wasn't calculated. * marks an adsorbed species, (g) a gas and (s) a solid. Formulas show which atoms are joined, and no multiple bonds.", "caveat": "In rev-vdW-DF2's tests of this slab with Cl, CO and an adatom, a finer k-mesh than the energies' moved an energy of adsorption by up to 0.02 eV (0.9%), a wider cell (where the site was the same) by 0.02 eV (0.9%), and more held layers by 0.02 eV (1.2%), where the percentages are of those energies' mean size.", "series": ["Thermal ALD on RuAl(100) with AlCl3 and then H2, in which the metal's precursor changes", "Thermal ALD on RuAl(100) from Ru(Me-amd)2(CO)2, in which the co-reactant changes", "Thermal ALD from Ru(Me-amd)2(CO)2 and AlCl3 and then H2, in which the film or its face changes"], "conditions": "Ru(Me-amd)2(CO)2 at 10 Pa for 2 s, then AlCl3 at 100 Pa for 10 s, then H2 at 100 Pa for 10 s, each followed by 5 s in vacuum. Single AlCl3 units are in equilibrium with larger molecules, which are taken to land as such units with no barrier.", "method": {"slab": "The slab was cut from the crystal at rev-vdW-DF2's lattice (a = 2.993 Å), and is 8.8 Å thick, with its lowest 57% of atoms held and Al outermost. In rev-vdW-DF2 it had the lowest surface energy of 8 endings of 5 low-index faces that aren't polar, each in its smallest cell, at chemical potentials midway between those of the film's equilibria with its two neighbouring solids.", "dft": "Plane-wave PAW DFT in our DFT code. Each adsorbed fragment and each step was calculated alone on a slab about 11 to 14 Å wide. Learned potentials proposed poses and paths, and rev-vdW-DF2 gave the structures and the adsorbates' harmonic vibrations. r²SCAN+rVV10, optB88-vdW and RPBE are single points on those. optB88-vdW is close kin to rev-vdW-DF2, so their agreement shows little. RPBE has no dispersion, and can leave a molecule unbound on those structures, which acts as a false barrier to its landing, so its kinetics means little for bulky precursors.", "network": "The steps were listed by rule: the loss of each ligand, the scissions of small fragments, chosen transfers of H and of ligands, and the ways to volatile products. A step outside that list may be faster. A metal complex or silane that any of our cycles doses is taken only in the pose in which it lands, even where a step makes it on the face. Some have a form that is lower by 0.2 to about 2 eV, so such a step can be far too slow. A larger ligand breaks down only by the one or two routes that a rough search with the learned potential PET-MAD found easiest, and takes H in one order. That choice matters: for one Ru precursor, adding other cycles' carbon fragments cut the growth 7 to 600 times, and the precursor's own deposition thousands of times. The co-reactant by itself runs on all this cycle's steps, which depend on the precursor's ligands, so its own deposit, and whether growth counts as self-limited, can differ greatly between cycles on one face.", "rates": "Harmonic transition-state theory, on the adsorbates' own modes less a saddle's lowest, with those under 50 cm⁻¹ raised to that, and ideal gases with their full entropy. There's no tunnelling, and equivalent paths count once. Diffusion and a molecule's landing in its adsorbed state are assumed to have no barrier. An atom joins or leaves a solid, with no barrier, as a bare adatom. On a flat face a lone one usually lies well above the solid, so the last ligand may leave more easily at a real step or island. A metal atom can also do so with one of the face's O, as at a kink, and in a further run with one halogen. Either can give etching, which may or may not be real. Where DFT's layers of a compound film's own elements, or of Al or Zn, gather into islands, atoms also pass straight between those and the solids, which can speed etching as well as growth, though a step's values are a lone adatom's. Other atoms first have to leave theirs.", "simulation": "Our own mean-field rate equations, with 15 sites a nm² and nothing fitted to measurements, ran from the clean face for up to 100 cycles. Residues can go on building up for thousands, so even a growth that isn't marked as still changing may later fall, or stop. By-products never return, one with a metal, Si or B but no C or H leaves no faster than its vapour pressure in that functional allows (where it isn't also a reactant, and the calculated solids and 100 Pa of O2 can make it up; RPBE's is often many powers of ten above the others', and can give false etching), and the face keeps its structure. In a cycle, residues stay on top and block the face, and a solid that their chemical potentials favour is only noted. The precursor was also run by itself, on the steps that all its cycles on this face share, and once more with its metal's carbides, nitrides, oxides and phosphides free to grow and one atomic layer of the film within reach. Any carbon of its own can also become graphite, with no barrier, in a third such run, and in no other. In those three its own O, and its N except on a nitride, are crowded as its other fragments are. No other solid has a surface of its own, so the model can miss the growth of an oxide that ends a real window. The cycles ended sooner only where they repeated exactly, or were very slow to integrate. Any others are marked as still changing if their deposit varied by over 5% plus 0.005 atoms a nm² in the last 30, unless they swing. A swing's mean can depend on the time steps. The metal and each calculated compound of the film's two elements can grow, with no barrier to nucleation or to mixing, though a bare metal atom reaches a compound only through its pure solid, and one atomic layer of the earlier film can react in each cycle, or in the whole of a reactant's run by itself. Many windows rest on that depth. Bare foreign adatoms that are under 1e-20 a site name no solid, unless the face also holds islands of them, or bare carbon chains. A gas whose solids weren't calculated is assumed to have another halide's vapour pressure: RuCl3 takes RuI3's. In rev-vdW-DF2 at 300 °C, 37 pairs of one metal's like chlorides, bromides and iodides, of which at least one was under 100 Pa, differed by a mean 0.8 powers of ten (6% of the free energy of vaporisation), and Mo's and Rh's fluorides by up to 4.", "crowding": "A fragment's binding weakens as in DFT's layers of it, or of one with the same two or more atoms other than H, and steeply beyond the densest, which a small cell can make too sharp for a large ligand. Any other, and NH3, is raised by the layer's spreading pressure times its van der Waals footprint, and if it's volatile by at most its binding. Any attraction in DFT's layers is left out, unless single atoms gather into islands. A gas with a calculated vapour pressure counts as volatile above 1e-4 Pa, a sharp switch that can itself start or stop the growth. Only this cycle's own layers lend their curves, so another cycle on this face may crowd the same fragment differently. A molecule that may lie on top of the layer takes almost no room, so one that evaporates slowly can pile up past a layer. A metal complex's saddle is raised as its reactants are, and any other by the mean of its two sides. There are no hydrogen bonds between unlike species, so NH3 and H2O are hindered too much. In 5678 of our rev-vdW-DF2 calculations of a fragment or a saddle in a layer of another, made after this rule was chosen, the mean rise was 0.52 eV, and 0.80 eV by this rule, whose mean error was 0.50 eV (77% of the rises' mean size). 40% of those layers were of O, CO, Cl or F, and 75% on pure metals. A full layer can jam, since a step's products need their whole size in it, which can give a false lack of growth. Growth can be very sensitive to those sizes: making one residue 7% smaller cut one cycle's a hundredfold, and giving fragments that differ only in H their own sizes, in place of one, moved some onsets by over 200 K, in several functionals alike. The model also assumes that H crowds only H, that bare metal atoms crowd only each other, that a co-reactant's own O, N, halogen, Si, B, Al or Zn species crowd only each other (but for O beside a halide or oxide precursor), and that all the rest crowd each other. In DFT's layers those groups do crowd each other. The assumption stands in for a real layer's defects and for reactions on top of it, so the groups' amounts can add up to more than a real face holds. One further run has a single group. Where a layer was calculated in two cells, and its lone fragment binds more strongly in the wider one than in the narrower, that gain is left out, as is any smaller repulsion."}, "checks_against_measurements": ["This model missed our pass mark against published processes (70% of each outcome right, and temperatures within 50 K, better than guessing their median and 75% in order). So did an earlier version, whose cases guided its changes. It ran at its own doses, on flat faces, and is fitted to no case, but wasn't built blind to any. Growth counted, self-limited or not, at any temperature that the paper tried, unless one foreign solid stayed favoured. The figures are rev-vdW-DF2's. Its new cases are too few for a pass. Of 6 processes that grew the metal, it grew it in 3, but all of those are just old cases with one more dose. In 6 that grew an oxide or a nitride, it grew no metal, but nothing else either. For 7 precursors, its temperatures of decomposition were a mean 219 K from the published ones (42% of the absolute temperature; +162 K with its sign), or 120 K (23%; +40 K) if their carbon can become graphite, against 85 K for guessing their median. Many of the published ones are only upper bounds, and one is disputed. On the old cases, which are no test of the changes, it grew the metal in 19 of the 24 that did (RPBE in 4, and rev-vdW-DF2 in 2 if every adsorbate crowds every other), and wrongly in 3 of the 11 that didn't. It was off by 78 K (16%; +58 K) in 18 lowest reported temperatures of growth, against 47 K for guessing, and by 267 K (50%; +255 K) in 8 of decomposition, or 126 K (24%; +37 K) with graphite, against 86 K. Temperatures outside 50 to 650 °C count as those ends, and without graphite 9 of the 15 precursors didn't decompose below 650 °C. Most of the processes that grew the metal burn the ligands of Ru, Rh or Ir, and none confirms the model's growth from a chloride, or of a silicide or an aluminide.", "Against the tabulated enthalpies of 26 whole reactions of 12 precursors (halides, carbonyls and RuO₄), for each molecule of precursor, the mean absolute error was 1.57 eV (47% of the mean size) in rev-vdW-DF2, 1.59 (47%) in r²SCAN+rVV10, 1.94 (57%) in optB88-vdW and 1.76 (52%) in RPBE. Every one was too far uphill in every method, so the methods' spread doesn't show this error. VASP repeated three of them in all but RPBE, and was a further 0.05 to 0.36 eV uphill (2% to 13% of the error). In rev-vdW-DF2, 93 differences between them of over 0.3 eV (5.1 on average) were 15% off, and 95% had the right sign. So rev-vdW-DF2 missed our pass mark (0.5 eV and 15%). For 3 that burn two precursors' ligands, the mean absolute error was 5.53 eV (8.9% of the mean size) in rev-vdW-DF2, 4.46 (7.1%) in r²SCAN+rVV10, 5.67 (9.1%) in optB88-vdW and 4.88 (7.8%) in RPBE. So rev-vdW-DF2 missed our pass mark (the same).", "Against 15 barriers of small molecules on Ru, Rh, Ir and NiAl, derived from measurements (three are those of functionals that match molecular beams, one of them RPBE), the mean absolute error was 0.41 eV (46% of the mean size) in rev-vdW-DF2, 0.50 (55%) in r²SCAN+rVV10, 0.35 (39%) in optB88-vdW and 0.16 (18%) in RPBE. On average rev-vdW-DF2 put the 7 from the gas 0.56 eV (77%) too low, the 5 splittings on the surface 0.29 eV (31%) too low and the 3 recombinations 0.28 eV (22%) too high. In rev-vdW-DF2, 29 differences between them of over 0.2 eV (0.87 on average) were 58% off, and 86% had the right sign. So rev-vdW-DF2 missed our pass mark (0.2 eV and 25%, with differences under 50% off and 85% right in sign). RPBE met it. Trends between faces are barely tested. No measured case had a halogen, a precursor or a large ligand, or was on Mo or a silicide.", "Against 9 binding energies of H, O and small molecules on Ru, Rh and Ir, derived from measurements, the mean absolute error was 0.33 eV (29% of the mean size) in rev-vdW-DF2, 0.49 (43%) in r²SCAN+rVV10, 0.33 (29%) in optB88-vdW and 0.29 (25%) in RPBE. In rev-vdW-DF2, all of them were too strong. RPBE's error is mostly that of NH₃ and two alkanes, which it binds too weakly or not at all. In rev-vdW-DF2, 7 differences between them of over 0.2 eV (0.61 on average) were 25% off, and 100% had the right sign. So rev-vdW-DF2 missed our pass mark (0.2 eV and 25%, with differences under 50% off and 85% right in sign). Trends between faces are barely tested. No measured case had a halogen, a precursor or a large ligand, or was on Mo or a compound."], "this_network": {"fragments": 99, "steps": {"with a saddle": 151, "with no saddle on their lowest proposed path": 4, "with an estimated top": 2, "dropped, since a fragment of theirs falls apart by itself": 1, "left out for want of a value": 1}, "layers": 21, "left_out": ["Ru(Me-amd)2(CO)2* + H* → Ru(Me-amd)(CO)2* + HMe-amd*"]}, "how_steps_are_given": "Each functional's list is the reaction energy and the barrier (electronic, in eV), and log10 of the rate constant per second at 200, 300 and 400 °C. All are for the bare face, and count from reactants that lie apart, so crowding changes them. A rate is the constant times each reactant's coverage, and a landing's is for one site at its dose's pressure. The bonds and the prefactor are rev-vdW-DF2's, and the prefactor goes with the electronic barrier at 300 °C. The lists of fastest steps rank only scissions, chosen transfers and desorption, and not additions or most other reverse steps, which may be faster.", "cycle": {"simulation": "rev-vdW-DF2's at 400 °C", "outcome": "self-limited growth, off the film's composition, with solid C favoured", "its last cycle's balance for each Ru atom, to two figures, without traces but with side reactions, which an endless supply of gas can make huge": "Ru(Me-amd)2(CO)2(g) + 0.14 AlCl3(g) + 0.73 H2(g) → 0.12 RuAl(s) + 0.88 Ru(s) + 1.7 CH3CHNCH3(g) + 0.22 C2H4(g) + 0.51 CH2NH(g) + 0.62 C2H2(g) + 0.55 HCN(g) + 2 CO(g) + 0.17 N2(g) + 0.42 HCl(g) + 0.86 NH3(g)", "route": "One closed route along that cycle's net flows, for one unit of Ru. Others run beside it, so its net reaction needn't be the balance. On balance this route takes up no AlCl3 and H2.", "net": {"reaction": "Ru(Me-amd)2(CO)2(g) → Ru(s) + 2 CH3CHNCH3(g) + CH2NH(g) + HCN(g) + 2 CO(g)", "electronic energy, and free energy at 200, 300 and 400 °C with each gas at 1 bar, in eV": {"rev-vdW-DF2": [4.89, 0.81, 0.05, -0.7], "r²SCAN+rVV10": [5.3, 1.22, 0.47, -0.28], "optB88-vdW": [4.84, 0.77, 0.01, -0.74], "RPBE": [3.46, -0.62, -1.37, -2.12]}, "agreement": "The functionals disagree on the sign at 300 °C, where they differ by up to 1.84 eV, or 387% of its mean size.", "by_other_methods": {"about": "Enthalpy at 298 K, partly from measurement. The gases and the solid's free atoms are in each method, in Gaussians, with rev-vdW-DF2's vibrations. The atoms condense by their elements' measured enthalpies of sublimation (CRC Handbook, 2000), and a compound forms from its elements in rev-vdW-DF2. It has no spin–orbit coupling, whose lowering of a heavy atom would put deposition further downhill. No rate or simulation uses it. Against the tabulated enthalpies of 12 reductions of gaseous halides and oxides by H₂, the mean absolute error was 0.46 eV (20% of the mean size) in ωB97M-V, 0.55 (23%) in ωB97M(2) and 0.35 (15%) in CCSD(T). So ωB97M-V missed our pass mark (0.5 eV and 15%). On the 26 reactions by which the slabs' methods were checked, the mean absolute error was 0.72 eV (21% of the mean size) in ωB97M-V, 0.85 (25%) in ωB97M(2) and 0.32 (9.4%) in CCSD(T). On the 3 that burn ligands, the mean absolute error was 1.68 eV (2.7% of the mean size) in ωB97M-V, 1.68 (2.7%) in ωB97M(2) and 0.32 (2.1%) in CCSD(T) (on the 1 that gave a value). No scored case had Rh or Ir.", "enthalpy_at_25_°C_eV": {"CCSD(T)": 3.39, "ωB97M-V": 3.08, "ωB97M(2)": 3.83}}}, "doses": [{"dose": "Ru(Me-amd)2(CO)2", "sum": "Ru(Me-amd)2(CO)2(g) → Ru(s) + 2 CH3CHNCH3(g) + CH2NH(g) + HCN(g) + 2 CO(g)", "steps": [{"step": "Ru(Me-amd)2(CO)2(g) → Ru(Me-amd)2(CO)2*", "rev-vdW-DF2": [-2.19, 0.0, 3.6, 3.6, 3.6], "r²SCAN+rVV10": [-2.23, 0.0, 3.6, 3.6, 3.6], "optB88-vdW": [-2.43, 0.0, 3.6, 3.6, 3.6], "RPBE": [-0.07, 0.0, -4.8, -4.8, -4.8]}, {"step": "Ru(Me-amd)2(CO)2* → Ru(Me-amd)2(CO)* + CO*", "note": "Its top is the highest of several saddles.", "rev-vdW-DF2": [-2.17, 0.93, 3.4, 5.1, 6.4], "r²SCAN+rVV10": [-2.27, 0.84, 4.5, 6.0, 7.1], "optB88-vdW": [-2.14, 0.99, 2.8, 4.6, 5.9], "RPBE": [-1.94, 1.03, 2.4, 4.3, 5.7], "bonds_at_the_saddle": "Ru–C 2.81 Å", "log10_prefactor": 13.3}, {"step": "Ru(Me-amd)2(CO)* → Ru(Me-amd)(CO)* + Me-amd*", "rev-vdW-DF2": [-0.76, 0.39, 9.6, 10.3, 10.8], "r²SCAN+rVV10": [-0.59, 0.56, 7.8, 8.8, 9.5], "optB88-vdW": [-0.8, 0.35, 10.1, 10.7, 11.1], "RPBE": [-1.14, 0.26, 11.0, 11.5, 11.8], "bonds_at_the_saddle": "Ru–N 2.96 Å", "log10_prefactor": 13.7}, {"step": "Ru(Me-amd)(CO)* → Ru(CO)* + Me-amd*", "rev-vdW-DF2": [0.06, 0.8, 4.7, 6.2, 7.3], "r²SCAN+rVV10": [0.27, 0.83, 4.4, 6.0, 7.1], "optB88-vdW": [0.0, 0.72, 5.6, 7.0, 7.9], "RPBE": [-0.52, 0.55, 7.3, 8.4, 9.2], "bonds_at_the_saddle": "Ru–N 3.81 Å", "log10_prefactor": 13.3}, {"step": "Me-amd* → CH3CNCH3* + CH3N*", "times": "2", "rev-vdW-DF2": [0.78, 1.19, 0.7, 2.8, 4.2], "r²SCAN+rVV10": [0.95, 1.43, -1.8, 0.7, 2.4], "optB88-vdW": [0.7, 1.1, 1.7, 3.6, 4.9], "RPBE": [0.81, 1.4, -1.6, 0.9, 2.6], "bonds_at_the_saddle": "N–C 2.00 Å", "log10_prefactor": 13.2}, {"step": "Ru(CO)* → Ru* + CO*", "rev-vdW-DF2": [1.42, 1.91, -8.1, -4.6, -2.2], "r²SCAN+rVV10": [1.49, 1.99, -9.0, -5.4, -2.8], "optB88-vdW": [1.35, 1.91, -8.1, -4.6, -2.2], "RPBE": [1.37, 2.17, -10.9, -7.0, -4.2], "bonds_at_the_saddle": "Ru–C 3.42 Å", "log10_prefactor": 12.2}, {"step": "CH3N* → CH2N* + H*", "rev-vdW-DF2": [0.3, 0.55, 8.1, 8.9, 9.5], "r²SCAN+rVV10": [0.51, 0.72, 6.4, 7.5, 8.3], "optB88-vdW": [0.21, 0.51, 8.6, 9.3, 9.8], "RPBE": [0.07, 0.45, 9.1, 9.8, 10.2], "bonds_at_the_saddle": "C–H 1.69 Å", "log10_prefactor": 13.8}, {"step": "CH2N* → HCN* + H*", "rev-vdW-DF2": [0.33, -3.7, -0.8, 1.2], "r²SCAN+rVV10": [0.33, 1.78, -4.4, -1.4, 0.7], "optB88-vdW": [0.36, 1.83, -4.9, -1.8, 0.3], "RPBE": [0.64, 2.04, -7.2, -3.7, -1.2], "bonds_at_the_saddle": "C–H 1.55 Å", "log10_prefactor": 14.2}, {"step": "HCN* → HCN(g)", "rev-vdW-DF2": [1.54, 1.54, 1.4, 4.2, 6.1], "r²SCAN+rVV10": [1.64, 1.64, 0.3, 3.3, 5.4], "optB88-vdW": [1.5, 1.5, 1.8, 4.5, 6.4], "RPBE": [0.8, 0.8, 9.3, 10.7, 11.7], "log10_prefactor": 17.7}, {"step": "CO* → CO(g)", "times": "2", "rev-vdW-DF2": [0.86, 0.86, 6.8, 8.2, 9.2], "r²SCAN+rVV10": [0.86, 0.86, 6.7, 8.2, 9.1], "optB88-vdW": [0.88, 0.88, 6.6, 8.0, 9.0], "RPBE": [0.59, 0.59, 9.6, 10.5, 11.1], "log10_prefactor": 15.7}, {"step": "Ru* → Ru(s)", "reaction_energy_eV": {"rev-vdW-DF2": -1.54, "r²SCAN+rVV10": -1.83, "optB88-vdW": -1.37, "RPBE": -1.11}}, {"step": "CH3CNCH3* + H* → CH3CHNCH3*", "times": "2", "rev-vdW-DF2": [0.0, 0.44, 7.7, 8.5, 9.0], "r²SCAN+rVV10": [-0.06, 0.42, 7.9, 8.6, 9.2], "optB88-vdW": [0.06, 0.49, 7.1, 8.0, 8.6], "RPBE": [0.21, 0.56, 6.4, 7.4, 8.1], "bonds_at_the_saddle": "C–H 1.59 Å", "log10_prefactor": 12.3}, {"step": "CH3CHNCH3* → CH3CHNCH3(g)", "times": "2", "rev-vdW-DF2": [1.43, 1.43, 3.4, 5.9, 7.7], "r²SCAN+rVV10": [4.4, 6.8, 8.4], "optB88-vdW": [1.54, 1.54, 2.2, 5.0, 6.9], "RPBE": [0.52, 0.52, 13.0, 13.1, 13.1], "log10_prefactor": 18.5}, {"step": "CH3N* + H* → CH3NH*", "rev-vdW-DF2": [-0.61, 0.78, 5.7, 7.2, 8.2], "r²SCAN+rVV10": [-0.77, 0.7, 6.6, 7.9, 8.8], "optB88-vdW": [-0.54, 0.9, 4.5, 6.1, 7.3], "RPBE": [-0.75, 0.71, 6.5, 7.8, 8.7], "bonds_at_the_saddle": "N–H 1.50 Å", "log10_prefactor": 14.1}, {"step": "CH3NH* → CH2NH* + H*", "rev-vdW-DF2": [0.62, 0.3, 2.6, 4.1], "r²SCAN+rVV10": [0.87, 1.46, -1.0, 1.4, 3.2], "optB88-vdW": [0.53, 1.32, 0.5, 2.7, 4.2], "RPBE": [0.66, 1.35, 0.2, 2.4, 4.0], "bonds_at_the_saddle": "C–H 1.92 Å", "log10_prefactor": 14.3}, {"step": "CH2NH* → CH2NH(g)", "rev-vdW-DF2": [1.74, 1.74, -0.4, 2.7, 4.9], "r²SCAN+rVV10": [1.69, 1.69, 0.2, 3.2, 5.3], "optB88-vdW": [1.82, 1.82, -1.2, 2.1, 4.4], "RPBE": [1.18, 1.18, 5.6, 7.7, 9.1], "log10_prefactor": 18.1}]}]}, "competing_reactions": {"fastest_steps_of_each_reactant_and_ligand": {"Ru(Me-amd)2(CO)2*": [{"step": "Ru(Me-amd)2(CO)2* → Ru(Me-amd)2(CO)* + CO*", "values": "as above"}, {"step": "Ru(Me-amd)2(CO)2* → Ru(Me-amd)(CO)2* + Me-amd*", "rev-vdW-DF2": [-3.64, 1.0, 1.9, 3.8, 5.1], "r²SCAN+rVV10": [-3.81, 1.0, 2.0, 3.8, 5.1], "optB88-vdW": [-3.5, 0.98, 2.2, 4.0, 5.3], "RPBE": [-3.47, 0.79, 4.1, 5.6, 6.7], "bonds_at_the_saddle": "Ru–N 2.28 Å", "log10_prefactor": 12.6}, {"step": "Ru(Me-amd)2(CO)2* → Ru(Me-amd)2(CO)2(g)", "rev-vdW-DF2": [2.19, 2.19, -1.2, 2.9, 5.7], "r²SCAN+rVV10": [2.23, 2.23, -1.6, 2.5, 5.3], "optB88-vdW": [2.43, 2.43, -3.7, 0.8, 3.9], "RPBE": [0.07, 0.07, 13.0, 13.1, 13.1], "log10_prefactor": 22.1}], "AlCl3*": [{"step": "AlCl3* → AlCl2* + Cl*", "note": "Its lowest proposed path had no saddle. Any further barrier is the height of a pose on that path over the lowest one.", "rev-vdW-DF2": [0.51, 0.57, 7.9, 9.0, 9.8], "r²SCAN+rVV10": [0.65, 0.69, 6.6, 8.0, 8.9], "optB88-vdW": [0.47, 0.54, 8.1, 9.2, 10.0], "RPBE": [0.34, 0.51, 8.5, 9.5, 10.2], "log10_prefactor": 14.0}, {"step": "AlCl3* → AlCl3(g)", "rev-vdW-DF2": [2.54, 2.54, -9.3, -4.8, -1.6], "r²SCAN+rVV10": [2.66, 2.66, -10.5, -5.8, -2.5], "optB88-vdW": [2.57, 2.57, -9.6, -5.0, -1.9], "RPBE": [1.67, 1.67, 0.0, 2.9, 4.9], "log10_prefactor": 17.6}], "H2*": [{"step": "H2* → H2(g)", "rev-vdW-DF2": [0.05, 0.05, 11.7, 11.7, 11.6], "r²SCAN+rVV10": [0.04, 0.04, 11.8, 11.7, 11.6], "optB88-vdW": [0.06, 0.06, 11.6, 11.6, 11.5], "RPBE": [-0.01, 0.0, 12.3, 12.1, 12.0], "log10_prefactor": 12.1}, {"step": "H2* → 2 H*", "rev-vdW-DF2": [-0.34, 0.86, 1.5, 2.9, 3.9], "r²SCAN+rVV10": [-0.15, 0.84, 1.6, 3.0, 4.0], "optB88-vdW": [-0.44, 0.91, 0.9, 2.4, 3.4], "RPBE": [-0.33, 0.98, 0.2, 1.8, 3.0], "bonds_at_the_saddle": "H–H 1.11 Å", "log10_prefactor": 10.4}], "Me-amd*": [{"step": "Me-amd* → CH3CNCH3* + CH3N*", "values": "as above"}, {"step": "Me-amd* → CH3NC(CH3)NCH2* + H*", "rev-vdW-DF2": [0.43, 1.59, -2.8, -0.2, 1.7], "r²SCAN+rVV10": [0.69, 1.66, -3.6, -0.9, 1.1], "optB88-vdW": [0.34, 1.67, -3.7, -0.9, 1.1], "RPBE": [0.48, 1.75, -4.6, -1.6, 0.5], "bonds_at_the_saddle": "C–H 1.50 Å", "log10_prefactor": 13.8}], "CO*": [{"step": "CO* → CO(g)", "values": "as above"}, {"step": "CO* → C* + O*", "rev-vdW-DF2": [-0.47, 0.68, 4.5, 5.7, 6.5], "r²SCAN+rVV10": [-0.29, 0.87, 2.5, 4.0, 5.1], "optB88-vdW": [-0.59, 0.61, 5.3, 6.3, 7.0], "RPBE": [-0.27, 1.0, 1.1, 2.9, 4.1], "bonds_at_the_saddle": "C–O 2.13 Å", "log10_prefactor": 11.7}]}, "the_precursor_alone": {"about": "One dose and purge of the precursor on the clean face at 400 °C, in rev-vdW-DF2's simulation.", "gases_given_off_less_taken_up_per_nm2": {"CH3CHNCH3(g)": 5.2, "Ru(Me-amd)2(CO)2(g)": -3.2, "CO(g)": 3.2, "NH3(g)": 1.9, "CH2NH(g)": 1.7, "C2H2(g)": 1.5, "C2H4(g)": 1.3}, "left_on_each_nm2": {"Ru(CO)*": 2.9, "N*": 2.0, "CHCN*": 0.87, "Ru(CO)2*": 0.16}, "one_of_its_routes": "Ru(Me-amd)2(CO)2(g) → Ru(CO)* + 8/5 CH3CHNCH3(g) + 2 CH2NH(g) + 1/5 C2H2(g) + 2/5 CHCN* + CO(g)", "steps": [{"step": "Ru(Me-amd)2(CO)2(g) → Ru(Me-amd)2(CO)2*", "values": "as above"}, {"step": "Ru(Me-amd)2(CO)2* → Ru(Me-amd)2(CO)* + CO*", "values": "as above"}, {"step": "Ru(Me-amd)2(CO)* → Ru(Me-amd)(CO)* + Me-amd*", "values": "as above"}, {"step": "Ru(Me-amd)(CO)* → Ru(CO)* + Me-amd*", "values": "as above"}, {"step": "Me-amd* → CH3NC(CH3)NCH2* + H*", "times": "2/5", "values": "as above"}, {"step": "CH3NC(CH3)NCH2* → CH3NC(CH3)NCH* + H*", "times": "2/5", "rev-vdW-DF2": [0.93, 1.47, -0.6, 1.9, 3.6], "r²SCAN+rVV10": [1.0, 1.57, -1.7, 1.0, 2.9], "optB88-vdW": [0.94, 1.47, -0.6, 1.9, 3.6], "RPBE": [1.12, 1.51, -1.1, 1.5, 3.3], "bonds_at_the_saddle": "C–H 1.92 Å", "log10_prefactor": 14.8}, {"step": "Me-amd* → CH3CNCH3* + CH3N*", "times": "8/5", "values": "as above"}, {"step": "CH3NC(CH3)NCH* → CH3NC(CH3)N* + CH*", "times": "2/5", "rev-vdW-DF2": [-0.21, 1.03, 3.1, 5.0, 6.3], "r²SCAN+rVV10": [-0.15, 1.1, 2.4, 4.4, 5.8], "optB88-vdW": [-0.28, 0.97, 3.8, 5.5, 6.7], "RPBE": [-0.37, 0.91, 4.4, 6.0, 7.2], "bonds_at_the_saddle": "C–N 2.25 Å", "log10_prefactor": 14.0}, {"step": "CH3NC(CH3)N* → CH3NC(CH2)N* + H*", "times": "2/5", "rev-vdW-DF2": [-0.1, 1.26, 0.1, 2.2, 3.6], "r²SCAN+rVV10": [0.01, 1.25, 0.2, 2.2, 3.7], "optB88-vdW": [-0.14, 1.34, -0.8, 1.4, 3.0], "RPBE": [0.09, 1.53, -2.8, -0.3, 1.6], "bonds_at_the_saddle": "C–H 1.55 Å", "log10_prefactor": 13.2}, {"step": "CH3NC(CH2)N* → CH2CN* + CH3N*", "times": "2/5", "rev-vdW-DF2": [0.88, 1.36, -0.1, 2.3, 4.1], "r²SCAN+rVV10": [1.0, 1.55, -2.1, 0.7, 2.6], "optB88-vdW": [0.82, 1.26, 1.0, 3.2, 4.8], "RPBE": [0.93, 1.18, 1.8, 3.9, 5.4], "bonds_at_the_saddle": "C–N 2.07 Å", "log10_prefactor": 14.3}, {"step": "CH2CN* → CHCN* + H*", "times": "2/5", "rev-vdW-DF2": [0.45, 1.5, -0.4, 2.2, 4.0], "r²SCAN+rVV10": [0.63, 1.51, -0.5, 2.1, 3.9], "optB88-vdW": [0.34, 1.52, -0.6, 2.0, 3.8], "RPBE": [0.16, 1.3, 1.8, 4.0, 5.5], "bonds_at_the_saddle": "C–H 1.53 Å", "log10_prefactor": 15.4}, {"step": "CO* → CO(g)", "values": "as above"}, {"step": "2 CH* → C2H2*", "times": "1/5", "rev-vdW-DF2": [-0.87, 0.91, 2.8, 4.5, 5.7], "r²SCAN+rVV10": [-0.76, 0.92, 2.6, 4.4, 5.6], "optB88-vdW": [-1.01, 0.93, 2.5, 4.3, 5.5], "RPBE": [-1.04, 1.05, 1.2, 3.2, 4.6], "bonds_at_the_saddle": "C–C 2.32 Å", "log10_prefactor": 12.5}, {"step": "C2H2* → C2H2(g)", "times": "1/5", "rev-vdW-DF2": [1.75, 1.75, -1.6, 1.5, 3.7], "r²SCAN+rVV10": [1.64, 1.64, -0.4, 2.5, 4.6], "optB88-vdW": [1.84, 1.84, -2.5, 0.8, 3.1], "RPBE": [1.39, 1.39, 2.2, 4.7, 6.4], "log10_prefactor": 17.0}, {"step": "CH3CNCH3* + H* → CH3CHNCH3*", "times": "8/5", "values": "as above"}, {"step": "CH3CHNCH3* → CH3CHNCH3(g)", "times": "8/5", "values": "as above"}, {"step": "CH3N* + H* → CH3NH*", "times": "2", "values": "as above"}, {"step": "CH3NH* → CH2NH* + H*", "times": "2", "values": "as above"}, {"step": "CH2NH* → CH2NH(g)", "times": "2", "values": "as above"}]}, "by_thermodynamics": {"about": "Each reactant's most favourable overall reaction by itself or with the film, whatever its rate, among the calculated solids and this network's gases, by rev-vdW-DF2's free energy at 300 °C.", "Ru(Me-amd)2(CO)2": {"reaction": "16/3 RuAl(s) + Ru(Me-amd)2(CO)2(g) → 2/3 Al2O3(s) + 4 AlN(s) + 19/3 Ru(s) + 11/2 C(s) + 9/2 CH4(g)", "electronic energy, and free energy at 200, 300 and 400 °C with each gas at 1 bar, in eV": {"rev-vdW-DF2": [-15.93, -17.2, -17.38, -17.55], "r²SCAN+rVV10": [-16.79, -18.06, -18.25, -18.41], "optB88-vdW": [-17.0, -18.27, -18.45, -18.62], "RPBE": [-12.39, -13.67, -13.85, -14.01]}, "agreement": "The functionals agree on the sign at 300 °C, where they differ by up to 4.60 eV, or 27% of its mean size."}, "AlCl3": {"reaction": "AlCl3(g) → 1/2 [AlCl3]2(g)", "electronic energy, and free energy at 200, 300 and 400 °C with each gas at 1 bar, in eV": {"rev-vdW-DF2": [-0.63, -0.22, -0.14, -0.06], "r²SCAN+rVV10": [-0.72, -0.3, -0.23, -0.15], "optB88-vdW": [-0.65, -0.24, -0.16, -0.08], "RPBE": [-0.46, -0.05, 0.03, 0.11]}, "agreement": "The functionals disagree on the sign at 300 °C, where they differ by up to 0.26 eV, or 186% of its mean size."}, "H2": "none"}, "decomposition_in_the_gas": {"method": "Single points in Gaussian bases in our DFT code, on PBE0-D3(BJ) structures, for the single steps that a search with the learned potential OrbMol-v2 found likeliest. Saddles have transition-state theory's rates, and bonds that break without one a ceiling, from rejoining at every collision. The rates are for 10 Pa of the vapour in 100 Pa of N2, and are forward ones alone, so less is lost where the products rejoin. Surfaces, chains and routes of several steps aren't counted, and can be far faster. Against 5 measured rates of silanes' and aluminium alkyls' eliminations at high pressure, the rates were off by a mean factor of 18.1 in ωB97M-V, 19.8 in PBE0-D3(BJ) and 86.0 in r²SCAN-D4. As free-energy barriers, in ωB97M-V, 8 differences between them of over 0.2 eV (0.68 on average) were 29% off, and 100% had the right sign. So ωB97M-V missed our pass mark (tenfold, with differences under 50% off and 85% right in sign). No transition metal's rate was checked, nor the slowing at low pressure. These rates aren't in the simulation.", "Ru(Me-amd)2(CO)2": {"fastest_at_400_°C": "Ru(Me-amd)2(CO)2 → Ru(Me-amd)2(CO) + CO", "log10 of a ceiling on the calculated channels' forward rate per second at 200, 300 and 400 °C": {"ωB97M-V": [0.5, 3.6, 5.7], "PBE0-D3(BJ)": [-1.7, 1.6, 4.0], "r²SCAN-D4": [-1.7, 2.1, 3.8], "ωB97M(2)": [-1.5, 2.0, 4.4], "CCSD(T)": [-0.5, 2.7, 5.0]}}, "AlCl3": {"fastest_at_400_°C": "AlCl3 → AlCl2 + Cl", "log10 of a ceiling on the calculated channels' forward rate per second at 200, 300 and 400 °C": {"ωB97M-V": [-40.4, -30.4, -24.0], "PBE0-D3(BJ)": [-38.6, -28.8, -22.6], "r²SCAN-D4": [-38.8, -29.1, -22.9], "ωB97M(2)": [-39.3, -29.6, -23.4], "CCSD(T)": [-39.3, -29.6, -23.4]}, "notes_on_the_results": {"doubts": ["The splitting of Al2Cl6 isn't counted as decomposition. In ωB97M-V, 0.134% of the formula units in 10 Pa are single AlCl3 at 100 °C, and 99.8% at 400 °C. The total lacks their reactions with each other, and the oligomers' own channels."]}}, "H2": {"fastest_at_400_°C": "H2 → 2 H", "log10 of a ceiling on the calculated channels' forward rate per second at 200, 300 and 400 °C": {"ωB97M-V": [-39.8, -31.6, -25.8], "PBE0-D3(BJ)": [-38.0, -30.1, -24.5], "r²SCAN-D4": [-39.4, -31.3, -25.6], "ωB97M(2)": [-39.8, -31.6, -25.8], "CCSD(T)": [-40.2, -31.9, -26.1]}}}}, "simulated_growth": {"about": "Simulated every 25 °C. Growth is the metal's atoms a nm² in the last cycle, and counts from 0.15. It's unlimited, as in chemical vapour deposition, if it's over 30 or if a dose of the precursor by itself still deposits over a quarter as much after 200 to 1,900 s of it, on the shared steps, which lack any traps or routes that this cycle's add. That deposit may then still be changing, by tenfold or more. What one reactant deposits otherwise is named at about that share, and etching is a net loss of the metal. Such rates assume an endless supply of gas. Self-limited growth needn't be saturated, since the cycle may clear the residues that stop a reactant by itself. A window is where growth is self-limited, the metal's share of the deposit is within 9 at.% of the film's, the precursor doesn't go on depositing with its residues, and no foreign solid is named. One is named only if it's favoured at the end of every dose (in unlimited growth, of the precursor's), among the elements and the incomplete set of compounds, nearly all binary, that were calculated. The face also has to hold over one atom a nm² of each of its foreign elements, even if only in whole ligands, so a solid may be favoured within a window too. Of several, the one that gains most for each of its atoms is named, though another may be more stable. Wherever growth passed those tests as self-limited, up to five cycles were also run with the precursor's dose 100 times as long, and likewise with that of any co-reactant with Al or Zn. The precursor's part of a deposit is its metal, and that co-reactant's is all the rest. Unless that part was then under 4.5 atoms a nm², or under 7.5 times the usual growth, whole runs followed with the dose 10 and 100 times as long, and one that swings gives its mean. A rise from one length to the next is steep if each usual dose's length adds over 0.15 atoms a nm², and over a quarter of the usual growth. Growth doesn't count as self-limited where that part passes 45 atoms a nm² (80 for the precursor on a metal, with a co-reactant of Si or B, or with one of Al or Zn where the precursor alone deposits under 0.15) with or after a steep rise, even if it then levels off. Where the hundredfold dose gave under 45, but over 13.5 and over 22.5 times the usual growth, a dose 1,000 times as long was run too, which counts only if its own rise is steep. All those runs start from the clean face, which a longer dose can poison sooner, so a rise can be missed. The amounts are given up to 400 °C, and not for the further runs. All four functionals put every checked deposition from a halide, a carbonyl or RuO4 too far uphill, by about half of its enthalpy's mean size, so a lack of growth, or etching, may be false even where they agree.", "doubt": "Its outcome depends on steps whose tops weren't found. Any metal from the precursor by itself grows at this compound face's rates, though it would soon cover the face, so such growth may be false. As the precursor lands, a ligand already lets go of much of its hold on the metal, so its binding includes that, and its first barriers aren't those of the whole molecule. Whether a search finds such a form is partly chance, and can make similar precursors' binding differ by over 2 eV. The precursor's carbon has no sink in the model's main runs, so any that stays shuts the face, and limits the growth by assumption. A lack of deposition by the precursor alone, or a window's upper end, is therefore no sign that it's stable. In the other limit, if its carbon can also become graphite with no barrier, which may be too easy, the precursor alone first goes on depositing at 400 °C in rev-vdW-DF2. Only bare C atoms and chains become graphite, so any other fragments can jam the face, and delay that by over 100 K.", "rev-vdW-DF2": {"outcomes": {"50 to 350 °C": "no growth of RuAl, with solid C favoured", "375 to 400 °C": "self-limited growth, off the film's composition, with solid C favoured", "425 to 650 °C": "unlimited growth, off the film's composition, with solid C favoured"}, "°C": [100, 150, 200, 250, 300, 350, 400], "Ru in a cycle": [0, 0, 0, 0, 0, 0.076, 0.8], "Al in a cycle": [0, 0, 0, -0.0056, 0, 0.022, 0.1], "Ru from the precursor alone, with no sink for its carbon": [0, 0, 0, 0, 0, 0.011, 0.17], "Ru from the precursor alone, if its residues can form solids, and its carbon graphite, with no barrier": [0, 0, 0, 0, 0, 0.012, 0.17], "where_the_film_loses_almost_only_Al,_which_can't_last": "250 to 275 °C", "C left in broken ligands by its first dose": [0, 0.0072, 0.11, 1.6, 3.5, 2.2, 1.8], "at_350_°C_where_the_cycles_give_no_growth": {"left_on_each_nm2": {"Cl*": 7.2, "Ru(CO)*": 4.4, "Ru(CO)2*": 0.38, "CHCN*": 0.13}, "most_limiting_step": "Ru(CO)* → Ru* + CO*, in the dose and purge of AlCl3. Its barrier on the bare face is 1.91 eV. Made ten times faster both ways, it raises the growth a few cycles later from 0.076 to 0.51, the most of 43 tried that pile up no residue. Over the last 20 of 200 more cycles the mean growth is 0.26 with that haste, and 0.073 without. It makes a bare adatom, which real growth may not need."}}, "r²SCAN+rVV10": {"outcomes": {"50 to 375 °C": "no growth of RuAl, with solid C favoured", "400 to 450 °C": "self-limited growth, off the film's composition, with solid C favoured", "475 to 650 °C": "unlimited growth, off the film's composition, with solid C favoured"}, "°C": [100, 150, 200, 250, 300, 350, 400], "Ru in a cycle": [0, 0, 0, 0, 0, 0.018, 0.24], "Al in a cycle": [0, 0, 0, 0, 0, 0.013, 0.16], "Ru from the precursor alone, with no sink for its carbon": [0, 0, 0, 0, 0, 0, 0.039], "Ru from the precursor alone, if its residues can form solids, and its carbon graphite, with no barrier": [0, 0, 0, 0, 0, 0, 0.045], "C left in broken ligands by its first dose": [0, 0, 0.011, 0.24, 2.1, 3.9, 3.2], "at_375_°C_where_the_cycles_give_no_growth": {"left_on_each_nm2": {"Cl*": 6.7, "Ru(CO)*": 4.7, "Ru(CO)2*": 0.14, "CHCN*": 0.098}, "most_limiting_step": "Ru(CO)* → Ru* + CO*, in the dose and purge of AlCl3. Its barrier on the bare face is 1.99 eV. Made ten times faster both ways, it raises the growth a few cycles later from 0.072 to 0.5, the most of 53 tried that pile up no residue. Over the last 20 of 200 more cycles the mean growth is 0.33 with that haste, and 0.069 without. It makes a bare adatom, which real growth may not need."}}, "optB88-vdW": {"outcomes": {"50 to 350 °C": "no growth of RuAl, with solid C favoured", "375 to 425 °C": "self-limited growth, off the film's composition, with solid C favoured", "450 to 650 °C": "unlimited growth, off the film's composition, with solid C favoured"}, "°C": [100, 150, 200, 250, 300, 350, 400], "Ru in a cycle": [0, 0, 0, 0, 0, 0.055, 0.61], "Al in a cycle": [0, 0, 0, -0.0066, 0, 0.0057, 0.0052], "Ru from the precursor alone, with no sink for its carbon": [0, 0, 0, 0, 0, 0.0088, 0.13], "Ru from the precursor alone, if its residues can form solids, and its carbon graphite, with no barrier": [0, 0, 0, 0, 0, 0.0097, 0.13], "where_the_film_loses_almost_only_Al,_which_can't_last": "250 °C", "C left in broken ligands by its first dose": [0.014, 0.027, 0.099, 0.97, 2.7, 1.1, 0.54], "at_350_°C_where_the_cycles_give_no_growth": {"left_on_each_nm2": {"Cl*": 7.1, "Ru(CO)*": 3.2, "Ru(CO)2*": 0.96, "N*": 0.79}, "most_limiting_step": "Ru(CO)* → Ru* + CO*, in the dose and purge of AlCl3. Its barrier on the bare face is 1.91 eV. Made ten times faster both ways, it raises the growth a few cycles later from 0.055 to 0.33, the most of 37 tried that pile up no residue. Over the last 20 of 200 more cycles the mean growth is 0.12 with that haste, and 0.055 without. It makes a bare adatom, which real growth may not need."}}, "RPBE": {"outcomes": {"50 to 650 °C": "no growth of RuAl"}, "°C": [100, 150, 200, 250, 300, 350, 400], "Ru in a cycle": [0, 0, 0, 0, 0, 0, 0], "Al in a cycle": [0, 0, 0, 0, 0, 0, -0.044], "Ru from the precursor alone, with no sink for its carbon": [0, 0, 0, 0, 0, 0, 0], "Ru from the precursor alone, if its residues can form solids, and its carbon graphite, with no barrier": [0, 0, 0, 0, 0, 0, 0], "still_changing_in_the_last_cycle": "425 °C", "where_the_film_loses_almost_only_Al,_which_can't_last": "375 to 400 °C", "C left in broken ligands by its first dose": [0, 0, 0, 0, 0, 0, 0], "at_400_°C_where_the_cycles_give_no_growth": {"left_on_each_nm2": {"Cl*": 4.8}, "most_limiting_step": "None was confirmed. Making H2* → 2 H* ten times faster both ways raises the growth a few cycles later from -8.5e-06 to 0.00026, the most of 8 tried that pile up no residue, but that gain fades. Over the last 20 of 200 more cycles the mean growth is 1.8e-10 with that haste, and -1.3e-06 without. No other step was followed so long."}}, "rev-vdW-DF2, if every adsorbate crowds every other": {"50 to 350 °C": "no growth of RuAl, with solid C favoured", "375 to 525 °C": "no growth of RuAl", "550 °C": "unlimited growth, off the film's composition", "575 to 650 °C": "unlimited growth, off the film's composition, with solid C favoured"}, "rev-vdW-DF2, if a metal atom can join or leave the film with one halogen, as at a kink": {"50 to 350 °C": "no growth of RuAl, with solid C favoured", "375 to 400 °C": "self-limited growth, off the film's composition, with solid C favoured", "425 to 650 °C": "unlimited growth, off the film's composition, with solid C favoured"}}, "one_simulated_cycle": {"about": "Cycle 100 of rev-vdW-DF2's simulation at 400 °C, on each nm². Only the largest amounts are given.", "doses": [{"dose": "Ru(Me-amd)2(CO)2", "gases_given_off_less_taken_up": {"CH3CHNCH3(g)": 1.4, "CO(g)": 0.93, "Ru(Me-amd)2(CO)2(g)": -0.8, "C2H2(g)": 0.47, "CH2NH(g)": 0.41, "NH3(g)": 0.39, "HCN(g)": 0.29}, "left_after_its_purge": {"Cl*": 5.9, "Ru(CO)*": 3.7, "N*": 1.1, "Ru(CO)2*": 0.42, "CHCN*": 0.21}, "change_in_solids": {"Ru(s)": 0.19, "RuAl(s)": -0.024}}, {"dose": "AlCl3", "gases_given_off_less_taken_up": {"CO(g)": 0.35, "AlCl3(g)": -0.3, "N2(g)": 0.063, "HCN(g)": 0.044, "AlCl(g)": 0.017, "HCl(g)": 0.0079}, "left_after_its_purge": {"Cl*": 6.8, "Ru(CO)*": 3.4, "N*": 0.95, "Ru(CO)2*": 0.4, "CHCN*": 0.16}, "change_in_solids": {"RuAl(s)": 0.28, "Ru(s)": 0.048}}, {"dose": "H2", "gases_given_off_less_taken_up": {"H2(g)": -0.66, "CO(g)": 0.32, "NH3(g)": 0.3, "HCl(g)": 0.29, "AlCl3(g)": 0.16, "HCN(g)": 0.11, "N2(g)": 0.031}, "left_after_its_purge": {"Cl*": 6.0, "Ru(CO)*": 3.1, "N*": 0.58, "Ru(CO)2*": 0.39, "CHCN*": 0.1}, "change_in_solids": {"Ru(s)": 0.46, "RuAl(s)": -0.16}}]}, "simulated_window_up_to_400_°C": {"rev-vdW-DF2": "none", "r²SCAN+rVV10": "none", "optB88-vdW": "none", "RPBE": "none", "agreement": "No functional has one.", "rev-vdW-DF2, if every adsorbate crowds every other": "none", "rev-vdW-DF2, if the steps whose tops weren't found have no barrier": "none", "rev-vdW-DF2, if a metal atom can join or leave the film with one halogen, as at a kink": "none", "self-limited growth, without the window's other conditions": {"rev-vdW-DF2": "375 to 400 °C", "r²SCAN+rVV10": "400 °C", "optB88-vdW": "375 to 400 °C", "RPBE": "none"}}}